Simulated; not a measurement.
{"formula": "La3Co3Cu", "space_group": "Cmcm", "property": "Bader charges", "method": {"name": "r²SCAN, with Bader's analysis of the density", "program": "our DFT code", "known_error": "In our tests on over 100 crystals, our DFT code's and VASP's mean charges of an element differed by 0.01 e in the median, and by about 0.3 e at most, in perchlorates, where our DFT code's match a calculation with all the electrons."}, "notes": ["Sites are numbered by element in the order of the structure's list, and are given only where an element's atoms differ by 0.05 e or more.", "A Bader charge is not an oxidation state: in a salt it's usually smaller, and in an alloy it also counts how the atoms share the space.", "Our own script averages the atoms' charges, and gives any maximum of the density on a bond between two like atoms of a non-metal or metalloid to those atoms.", "Electrons between the atoms, as in an electride, count as an atom's unless the density has a maximum there.", "The remaining notes are on the crystal's structure and ground state.", "r²SCAN puts the magnetic metals Cr, Fe and Co too low in energy beside many of their compounds, so one that has been made can seem unstable, most of all where that element is among its competing phases.", "r²SCAN can give a metal moments that are too large, or that the real one lacks, and can choose the wrong order."], "values": {"mean_charges_e": {"La": 1.08, "Co": -0.85, "Cu": -0.68}, "charges_of_unlike_sites_e": {"La1": 1.12, "La2": 1.05, "Co1": -1.13, "Co2": -0.71}, "mean_basin_volumes_Å3": {"La": 23.8, "Co": 18.8, "Cu": 18.5}}, "structure": {"cell": {"a": 4.489, "b": 10.414, "c": 12.512}, "sites": [["La", "4c", 0, 0.0287, 0.25], ["La", "8f", 0, 0.2638, 0.6018], ["Co", "4c", 0, 0.3426, 0.25], ["Co", "8f", 0, 0.441, 0.0822], ["Cu", "4a", 0, 0, 0]], "relaxed_in": "r²SCAN", "starting_structure": "a calculated one from the Alexandria database"}, "ground_state": {"method": "r²SCAN", "program": "our DFT code", "energy_above_hull_meV_per_atom": 82, "magnetic_order": "antiferromagnetic"}, "run_times": {"this_property": ["Our DFT code, r²SCAN single point with Bader charges (28 atoms, 162 k-points, spin-polarised): 5.4 min on 16 vCPUs (Intel Xeon)."]}}